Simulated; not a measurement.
{"material": "Gd on F-terminated diamond(111)", "family": "contacts to diamond", "design": {"semiconductor": "diamond", "face": "(111)", "contact": "Gd", "termination": "F"}, "name": "Gd on F-terminated diamond(111)", "semiconductor": "diamond", "semiconductor_face": "(111)", "contact": "Gd", "contact_structure": "hcp", "contact_space_group": "P6_3/mmc", "spin": "none, so any magnetic order is left out", "terminating_element": "F", "segregated_element": null, "method": "Periodic cells of alternating semiconductor and contact, each with two interfaces and its own orientation of the contact, which takes the strain. The learned potential PET-MAD chose each cell's endings and arrangement. Our DFT code then relaxed all but the semiconductor's middle in r²SCAN (PAW, 480 eV). A barrier joins r²SCAN's Fermi level to the bulk's HSE06 band edges through the electrostatic potential in that middle, with spin–orbit coupling in the valence edge. It and the interface energy are means of the cell's two interfaces. The interface energy is against the bulk semiconductor and the strained contact, whose strain energy is the learned potential's, at the chemical potentials given, which are in the middle of any range that is left free, and against the pure element for any added atoms. That with no reservoir has each cell at the potentials that favour it least, of those that the two crystals allow. A relaxation has settled once its forces are under 0.12 eV/Å and the next step promises under 0.03 eV, or once they are under 0.35 eV/Å and two steps have gained under 0.03 eV.", "check_against_measurements": {"summary": "This method failed its comparison with measurements on such contacts. Against published hole barriers of 38 contacts on bare or terminated diamond, it was 0.62 eV off (root mean square), and 0.31 eV too high on average. The difference between two contacts or terminations was 0.66 eV off, which ties with the 0.67 eV of predicting none. Compounds and interface energies are unchecked. That comparison came before terminated faces were made to keep their order, and a rerun of most of those cases was no better. The calculated gap is 5.30 eV, against a measured 5.47 (as quoted by Baumann and Nemanich, Journal of Applied Physics 83, 2072, 1998). So these values are this method's, and aren't known to be a real contact's.", "properties": {}}, "known_limit": "Where our DFT code holds a lanthanide's 4f shell in the core, it uses pslibrary's PAW files with an added f projector. That projector was set by agreement with VASP, so a repeat in VASP isn't wholly independent.", "notes": ["the interface energy includes the added atoms' binding, against their own gas or crystal, so it can be negative", "the 4f electrons of Gd are held in the core, as for a trivalent atom", "every interface is clean and at 0 K; the search lets the outer 3 to 4 Å of each crystal mix, which for a reactive metal can take up most or all of the contact, as that may be only 11 Å thick", "the search is short and can miss the lowest arrangement, and the barriers have no image lowering or band bending", "the k-mesh is shifted to leave out the zone's centre, so states at a band's very edge aren't sampled; a negative barrier means that the Fermi level lies in the band, and its size is rough", "VASP supplied the band edges' small steps from the k-mesh to the true extrema, and the spin–orbit shift", "the learned potential was given Y in place of Gd", "each face has one terminating atom for each of its outer atoms, and the search favoured arrangements that keep that layer on it under the contact"], "caution": "Some of these results are doubtful; see the notes after them.", "electron_barrier_eV": 1.25, "hole_barrier_eV": 4.05, "hse06_band_gap_eV": 5.3, "interface_energy_J_per_m2": -6.41, "interface_energy_with_no_reservoir_J_per_m2": -6.41, "values_are": "means over the cells", "cells_without_a_result": 0, "barrier_standard_error_eV": 0.55, "barrier_standard_error_is": "from these cells' scatter", "chemical_potentials_against_the_elements_eV": {"C": 0.0, "Gd": 0.0}, "cells": [{"contact_face": "(0001)", "contact_strains_percent": [2.9, 2.9], "area_angstrom2": 49.4, "formula": "C162F18Gd24", "electron_barrier_eV": 0.7, "hole_barrier_eV": 4.6, "interface_energy_J_per_m2": -6.19, "k_mesh": [4, 4, 1], "largest_force_eV_per_angstrom": 0.664, "relaxation_settled": false, "thickest_mixed_layer_angstrom": 0.0, "contact_atoms": 24, "contact_atoms_over_3.6_angstrom_from_the_semiconductors": 23, "structure_from_the_learned_potential": {"lattice_angstrom": [[7.553, 0.0, 0.0], [-3.777, 6.541, 0.0], [-1.907, -1.106, 38.205]], "species": ["Gd", "Gd", "Gd", "Gd", "Gd", "Gd", "Gd", "Gd", "F", "F", "F", "F", "F", "F", "F", "F", "F", "C", "C", "C", "C", "C", "C", "C", "C", "C", "C", "C", "C", "C", "C", "C", "C", "C", "C", "C", "C", "C", "C", "C", "C", "C", "C", "C", "C", "C", "C", "C", "C", "C", "C", "C", "C", "C", "C", "C", "C", "C", "C", "C", "C", "C", "C", "C", "C", "C", "C", "C", "C", "C", "C", "C", "C", "C", "C", "C", "C", "C", "C", "C", "C", "C", "C", "C", "C", "C", "C", "C", "C", "C", "C", "C", "C", "C", "C", "C", "C", "C", "C", "C", "C", "C", "C", "C", "C", "C", "C", "C", "C", "C", "C", "C", "C", "C", "C", "C", "C", "C", "C", "C", "C", "C", "C", "C", "C", "C", "C", "C", "C", "C", "C", "C", "C", "C", "C", "C", "C", "C", "C", "C", "C", "C", "C", "C", "C", "C", "C", "C", "C", "C", "C", "C", "C", "C", "C", "C", "C", "C", "C", "C", "C", "C", "C", "C", "C", "C", "C", "C", "C", "C", "C", "C", "C", "C", "C", "C", "C", "C", "C", "F", "F", "F", "F", "F", "F", "F", "F", "F", "Gd", "Gd", "Gd", "Gd", "Gd", "Gd", "Gd", "Gd", "Gd", "Gd", "Gd", "Gd", "Gd", "Gd", "Gd", "Gd"], "cartesian_positions_angstrom": [[0.012, 0.718, -14.846], [1.916, 4.015, -14.85], [-1.892, 4.015, -14.849], [3.787, 0.735, -14.797], [0.011, 2.918, -12.267], [-1.887, 6.177, -12.087], [1.903, 6.176, -12.087], [3.785, 2.921, -12.092], [1.249, 0.738, -9.87], [3.779, 5.088, -9.877], [6.31, 0.741, -9.876], [3.774, 0.744, -9.871], [2.514, 2.909, -9.875], [5.046, 2.907, -9.874], [1.248, 5.081, -9.872], [-1.237, 5.081, -9.873], [0.007, 2.914, -9.862], [1.259, 0.728, -8.446], [3.776, 5.09, -8.447], [6.294, 0.73, -8.447], [3.773, 0.733, -8.447], [1.26, 5.09, -8.439], [2.519, 2.914, -8.445], [5.032, 2.908, -8.444], [-1.258, 5.092, -8.447], [0.001, 2.915, -8.438], [1.262, 3.637, -7.967], [3.777, 3.637, -7.975], [2.516, 1.458, -7.977], [2.519, 5.82, -7.979], [5.034, 1.453, -7.976], [-0.001, 5.82, -7.978], [0.001, 1.458, -7.974], [-2.517, 5.818, -7.98], [-1.26, 3.638, -7.976], [1.26, 3.64, -6.411], [0.0, 5.818, -6.416], [5.036, 1.454, -6.418], [2.516, 1.454, -6.414], [-2.516, 5.814, -6.416], [-0.002, 1.456, -6.413], [2.52, 5.817, -6.42], [3.779, 3.633, -6.416], [-1.256, 3.636, -6.417], [0.001, 4.365, -5.905], [1.262, 6.543, -5.907], [1.259, 2.183, -5.905], [2.517, 0.001, -5.908], [2.523, 4.364, -5.908], [3.778, 6.542, -5.91], [3.776, 2.179, -5.906], [6.292, 2.181, -5.908], [5.039, 4.361, -5.908], [-0.0, 4.361, -4.362], [1.258, 2.181, -4.364], [5.036, 0.0, -4.362], [0.001, 0.002, -4.367], [3.777, 2.18, -4.361], [2.518, 4.363, -4.363], [2.515, 0.0, -4.365], [-1.259, 2.181, -4.362], [-2.518, 4.362, -4.366], [5.033, 2.91, -3.853], [3.778, 5.089, -3.855], [6.296, 0.725, -3.854], [0.001, 2.906, -3.855], [-1.261, 5.089, -3.855], [1.257, 0.727, -3.856], [2.516, 2.908, -3.856], [1.259, 5.089, -3.854], [3.775, 0.725, -3.86], [5.036, 2.907, -2.313], [3.777, 5.088, -2.313], [6.294, 0.727, -2.313], [0.0, 2.907, -2.313], [-1.259, 5.088, -2.313], [1.259, 0.727, -2.313], [2.518, 2.907, -2.313], [1.259, 5.088, -2.313], [3.777, 0.727, -2.313], [-1.259, 3.634, -1.799], [-2.518, 5.814, -1.799], [0.0, 1.454, -1.799], [1.259, 3.634, -1.799], [0.0, 5.814, -1.799], [2.518, 1.454, -1.799], [3.777, 3.634, -1.799], [2.518, 5.814, -1.799], [5.036, 1.454, -1.799], [-1.259, 3.634, -0.257], [-2.518, 5.814, -0.257], [0.0, 1.454, -0.257], [1.259, 3.634, -0.257], [0.0, 5.814, -0.257], [2.518, 1.454, -0.257], [3.777, 3.634, -0.257], [2.518, 5.814, -0.257], [5.036, 1.454, -0.257], [0.0, 4.361, 0.257], [-1.259, 6.541, 0.257], [1.259, 2.18, 0.257], [2.518, 4.361, 0.257], [1.259, 6.541, 0.257], [3.777, 2.18, 0.257], [5.036, 4.361, 0.257], [0.0, 0.0, 0.257], [-1.259, 2.18, 0.257], [0.0, 4.361, 1.799], [-1.259, 6.541, 1.799], [1.259, 2.18, 1.799], [2.518, 4.361, 1.799], [1.259, 6.541, 1.799], [3.777, 2.18, 1.799], [5.036, 4.361, 1.799], [0.0, 0.0, 1.799], [-1.259, 2.18, 1.799], [1.259, 5.088, 2.313], [3.777, 0.727, 2.313], [2.518, 2.907, 2.313], [3.777, 5.088, 2.313], [6.294, 0.727, 2.313], [5.036, 2.907, 2.313], [-1.259, 5.088, 2.313], [1.259, 0.727, 2.313], [0.0, 2.907, 2.313], [1.258, 5.085, 3.856], [3.777, 0.725, 3.854], [2.518, 2.909, 3.857], [3.775, 5.086, 3.854], [6.295, 0.727, 3.855], [5.037, 2.908, 3.856], [-1.258, 5.087, 3.853], [1.258, 0.728, 3.854], [0.0, 2.909, 3.855], [-2.517, 5.813, 4.362], [1.259, 3.633, 4.365], [0.001, 1.456, 4.366], [2.519, 1.454, 4.362], [3.778, 3.633, 4.365], [5.036, 1.454, 4.366], [2.516, 5.815, 4.365], [0.001, 5.814, 4.366], [-1.259, 3.633, 4.369], [1.259, 3.633, 5.909], [-0.001, 1.453, 5.909], [2.519, 1.452, 5.906], [-2.519, 5.816, 5.905], [-1.26, 3.637, 5.911], [5.033, 1.453, 5.911], [2.52, 5.813, 5.91], [-0.0, 5.814, 5.912], [3.777, 3.634, 5.911], [-1.26, 2.18, 6.416], [-3.776, 6.541, 6.416], [0.001, 4.36, 6.417], [-2.52, 4.362, 6.417], [3.776, 2.18, 6.418], [1.261, 2.179, 6.412], [2.516, 4.36, 6.416], [-1.26, 6.541, 6.417], [5.037, -0.001, 6.418], [6.294, 2.178, 7.974], [0.002, 4.361, 7.972], [7.554, -0.002, 7.972], [5.035, 4.362, 7.975], [1.263, 2.18, 7.972], [3.779, 2.177, 7.978], [2.521, 4.361, 7.975], [5.037, 0.002, 7.98], [2.518, -0.002, 7.978], [0.002, 2.909, 8.434], [-1.259, 5.087, 8.447], [1.259, 0.724, 8.446], [1.262, 5.087, 8.445], [6.296, 0.724, 8.451], [2.524, 2.909, 8.449], [5.036, 2.907, 8.449], [3.778, 5.088, 8.449], [3.777, 0.727, 8.451], [0.0, 2.906, 9.855], [5.058, 2.904, 9.879], [-1.254, 5.08, 9.879], [6.3, 0.75, 9.88], [1.264, 5.075, 9.875], [1.25, 0.726, 9.875], [2.515, 2.922, 9.875], [3.78, 5.094, 9.872], [3.782, 0.726, 9.878], [1.869, 6.163, 12.095], [3.766, 2.877, 12.095], [-1.889, 6.163, 12.097], [-0.017, 2.879, 12.28], [3.77, 5.08, 14.797], [-0.011, 5.094, 14.853], [5.636, 1.796, 14.855], [1.893, 1.797, 14.857], [1.882, 6.168, 17.701], [3.769, 2.899, 17.702], [-1.897, 6.168, 17.701], [-0.008, 2.897, 17.702], [-0.01, 5.08, 20.51], [1.88, 1.809, 20.51], [3.769, 5.081, 20.511], [5.656, 1.81, 20.511]]}, "structure_relaxed_in_r2scan": {"lattice_angstrom": [[7.553, 0.0, 0.0], [-3.777, 6.541, 0.0], [-1.712, -1.067, 38.771]], "species": ["Gd", "Gd", "Gd", "Gd", "Gd", "Gd", "Gd", "Gd", "F", "F", "F", "F", "F", "F", "F", "F", "F", "C", "C", "C", "C", "C", "C", "C", "C", "C", "C", "C", "C", "C", "C", "C", "C", "C", "C", "C", "C", "C", "C", "C", "C", "C", "C", "C", "C", "C", "C", "C", "C", "C", "C", "C", "C", "C", "C", "C", "C", "C", "C", "C", "C", "C", "C", "C", "C", "C", "C", "C", "C", "C", "C", "C", "C", "C", "C", "C", "C", "C", "C", "C", "C", "C", "C", "C", "C", "C", "C", "C", "C", "C", "C", "C", "C", "C", "C", "C", "C", "C", "C", "C", "C", "C", "C", "C", "C", "C", "C", "C", "C", "C", "C", "C", "C", "C", "C", "C", "C", "C", "C", "C", "C", "C", "C", "C", "C", "C", "C", "C", "C", "C", "C", "C", "C", "C", "C", "C", "C", "C", "C", "C", "C", "C", "C", "C", "C", "C", "C", "C", "C", "C", "C", "C", "C", "C", "C", "C", "C", "C", "C", "C", "C", "C", "C", "C", "C", "C", "C", "C", "C", "C", "C", "C", "C", "C", "C", "C", "C", "C", "C", "F", "F", "F", "F", "F", "F", "F", "F", "F", "Gd", "Gd", "Gd", "Gd", "Gd", "Gd", "Gd", "Gd", "Gd", "Gd", "Gd", "Gd", "Gd", "Gd", "Gd", "Gd"], "cartesian_positions_angstrom": [[-0.113, 0.743, -15.28], [1.842, 4.145, -15.302], [-1.928, 4.073, -15.176], [3.754, 0.763, -15.345], [-0.182, 3.03, -11.859], [-2.031, 6.298, -12.487], [1.736, 6.285, -12.567], [3.616, 2.998, -12.559], [1.269, 0.721, -9.834], [3.788, 5.074, -9.849], [6.307, 0.751, -9.844], [3.765, 0.737, -9.849], [2.508, 2.908, -9.83], [5.057, 2.897, -9.881], [1.251, 5.069, -9.851], [-1.257, 5.05, -9.894], [1.714, 1.951, -11.935], [1.254, 0.731, -8.457], [3.772, 5.086, -8.471], [6.304, 0.736, -8.44], [3.77, 0.728, -8.469], [1.255, 5.079, -8.446], [2.513, 2.913, -8.46], [5.046, 2.916, -8.455], [-1.261, 5.073, -8.46], [0.002, 2.903, -8.51], [1.233, 3.62, -7.98], [3.78, 3.636, -7.974], [2.513, 1.459, -7.973], [2.516, 5.815, -7.981], [5.032, 1.462, -7.984], [-0.011, 5.809, -7.981], [0.006, 1.482, -7.978], [-2.52, 5.81, -7.98], [-1.231, 3.618, -7.988], [1.273, 3.636, -6.415], [0.003, 5.808, -6.424], [5.042, 1.449, -6.421], [2.519, 1.449, -6.418], [-2.519, 5.804, -6.415], [0.007, 1.442, -6.416], [2.531, 5.802, -6.419], [3.787, 3.63, -6.413], [-1.256, 3.626, -6.422], [0.002, 4.354, -5.909], [1.265, 6.532, -5.91], [1.261, 2.18, -5.91], [2.522, -0.005, -5.903], [2.526, 4.352, -5.901], [3.779, 6.541, -5.903], [3.778, 2.172, -5.906], [6.303, 2.173, -5.911], [5.048, 4.349, -5.901], [0.003, 4.358, -4.365], [1.263, 2.178, -4.365], [5.041, -0.002, -4.365], [0.003, -0.008, -4.366], [3.782, 2.18, -4.364], [2.527, 4.359, -4.367], [2.515, -0.004, -4.358], [-1.258, 2.176, -4.368], [-2.52, 4.359, -4.359], [5.039, 2.903, -3.852], [3.777, 5.085, -3.845], [6.298, 0.725, -3.853], [0.001, 2.905, -3.859], [-1.256, 5.083, -3.855], [1.258, 0.726, -3.852], [2.523, 2.906, -3.853], [1.264, 5.083, -3.856], [3.777, 0.725, -3.854], [5.036, 2.907, -2.313], [3.777, 5.088, -2.313], [6.294, 0.727, -2.313], [0.0, 2.907, -2.313], [-1.259, 5.088, -2.313], [1.259, 0.727, -2.313], [2.518, 2.907, -2.313], [1.259, 5.088, -2.313], [3.777, 0.727, -2.313], [-1.259, 3.634, -1.799], [-2.518, 5.814, -1.799], [0.0, 1.454, -1.799], [1.259, 3.634, -1.799], [0.0, 5.814, -1.799], [2.518, 1.454, -1.799], [3.777, 3.634, -1.799], [2.518, 5.814, -1.799], [5.036, 1.454, -1.799], [-1.259, 3.634, -0.257], [-2.518, 5.814, -0.257], [0.0, 1.454, -0.257], [1.259, 3.634, -0.257], [0.0, 5.814, -0.257], [2.518, 1.454, -0.257], [3.777, 3.634, -0.257], [2.518, 5.814, -0.257], [5.036, 1.454, -0.257], [0.0, 4.361, 0.257], [-1.259, 6.541, 0.257], [1.259, 2.18, 0.257], [2.518, 4.361, 0.257], [1.259, 6.541, 0.257], [3.777, 2.18, 0.257], [5.036, 4.361, 0.257], [0.0, 0.0, 0.257], [-1.259, 2.18, 0.257], [0.0, 4.361, 1.799], [-1.259, 6.541, 1.799], [1.259, 2.18, 1.799], [2.518, 4.361, 1.799], [1.259, 6.541, 1.799], [3.777, 2.18, 1.799], [5.036, 4.361, 1.799], [0.0, 0.0, 1.799], [-1.259, 2.18, 1.799], [1.259, 5.088, 2.313], [3.777, 0.727, 2.313], [2.518, 2.907, 2.313], [3.777, 5.088, 2.313], [6.294, 0.727, 2.313], [5.036, 2.907, 2.313], [-1.259, 5.088, 2.313], [1.259, 0.727, 2.313], [0.0, 2.907, 2.313], [1.26, 5.092, 3.85], [3.78, 0.731, 3.844], [2.518, 2.909, 3.852], [3.776, 5.092, 3.858], [6.291, 0.732, 3.854], [5.035, 2.908, 3.853], [-1.256, 5.091, 3.856], [1.261, 0.732, 3.856], [0.001, 2.912, 3.857], [-2.516, 5.819, 4.372], [1.259, 3.639, 4.37], [-0.0, 1.457, 4.366], [2.523, 1.455, 4.368], [3.775, 3.635, 4.371], [5.029, 1.455, 4.367], [2.514, 5.82, 4.372], [0.001, 5.822, 4.369], [-1.26, 3.638, 4.365], [1.255, 3.635, 5.916], [-0.007, 1.462, 5.911], [2.516, 1.448, 5.908], [-2.518, 5.817, 5.916], [-1.26, 3.634, 5.909], [5.032, 1.456, 5.903], [2.52, 5.816, 5.914], [-0.007, 5.821, 5.91], [3.77, 3.639, 5.915], [-1.274, 2.18, 6.42], [-3.778, 6.55, 6.425], [-0.006, 4.372, 6.415], [-2.52, 4.361, 6.424], [3.771, 2.18, 6.417], [1.262, 2.177, 6.42], [2.509, 4.364, 6.426], [-1.263, 6.544, 6.43], [5.031, 0.004, 6.417], [6.324, 2.206, 7.977], [-0.002, 4.323, 7.984], [7.551, 0.007, 7.976], [5.035, 4.356, 7.976], [1.222, 2.204, 7.989], [3.777, 2.18, 7.974], [2.509, 4.36, 7.979], [5.034, 0.003, 7.974], [2.507, -0.003, 7.984], [-0.01, 2.907, 8.514], [-1.252, 5.077, 8.468], [1.25, 0.745, 8.468], [1.239, 5.084, 8.46], [6.292, 0.749, 8.457], [2.504, 2.901, 8.449], [5.047, 2.9, 8.461], [3.772, 5.09, 8.46], [3.767, 0.724, 8.46], [-1.607, 1.972, 12.0], [5.048, 2.902, 9.852], [-1.268, 5.039, 9.873], [6.314, 0.778, 9.849], [1.236, 5.072, 9.857], [1.233, 0.734, 9.872], [2.505, 2.91, 9.852], [3.769, 5.089, 9.86], [3.77, 0.716, 9.87], [2.092, 6.29, 12.363], [3.961, 3.012, 12.328], [-1.64, 6.334, 12.307], [0.262, 3.052, 12.463], [3.964, 5.204, 15.041], [0.209, 5.25, 15.101], [5.838, 1.885, 15.295], [2.102, 1.916, 15.11], [2.051, 6.28, 18.001], [3.958, 3.02, 17.95], [-1.754, 6.248, 17.931], [0.127, 2.998, 17.916], [0.12, 5.164, 20.664], [2.028, 1.923, 20.701], [3.892, 5.146, 20.732], [5.763, 1.927, 20.757]]}}, {"contact_face": "(0001)", "contact_strains_percent": [4.8, 4.8], "area_angstrom2": 38.4, "formula": "C126F14Gd18", "electron_barrier_eV": 1.8, "hole_barrier_eV": 3.49, "interface_energy_J_per_m2": -6.64, "rough_electron_barriers_at_the_semiconductors_upper_and_lower_faces_from_the_field_in_its_middle_eV": [1.73, 1.88], "k_mesh": [6, 6, 1], "largest_force_eV_per_angstrom": 0.148, "relaxation_settled": false, "thickest_mixed_layer_angstrom": 0.0, "contact_atoms": 18, "contact_atoms_over_3.6_angstrom_from_the_semiconductors": 18, "structure_from_the_learned_potential": {"lattice_angstrom": [[-1.259, 6.541, 0.0], [-5.035, -4.361, 0.0], [-0.644, 0.762, 38.067]], "species": ["Gd", "Gd", "Gd", "Gd", "Gd", "Gd", "F", "F", "F", "F", "F", "F", "F", "C", "C", "C", "C", "C", "C", "C", "C", "C", "C", "C", "C", "C", "C", "C", "C", "C", "C", "C", "C", "C", "C", "C", "C", "C", "C", "C", "C", "C", "C", "C", "C", "C", "C", "C", "C", "C", "C", "C", "C", "C", "C", "C", "C", "C", "C", "C", "C", "C", "C", "C", "C", "C", "C", "C", "C", "C", "C", "C", "C", "C", "C", "C", "C", "C", "C", "C", "C", "C", "C", "C", "C", "C", "C", "C", "C", "C", "C", "C", "C", "C", "C", "C", "C", "C", "C", "C", "C", "C", "C", "C", "C", "C", "C", "C", "C", "C", "C", "C", "C", "C", "C", "C", "C", "C", "C", "C", "C", "C", "C", "C", "C", "C", "C", "C", "C", "C", "C", "C", "C", "C", "C", "C", "C", "C", "C", "F", "F", "F", "F", "F", "F", "F", "Gd", "Gd", "Gd", "Gd", "Gd", "Gd", "Gd", "Gd", "Gd", "Gd", "Gd", "Gd"], "cartesian_positions_angstrom": [[-4.58, 2.27, -14.814], [-0.837, 2.912, -14.813], [-2.154, -0.65, -14.814], [-1.269, 5.147, -12.268], [-3.786, -2.132, -12.058], [-2.53, 1.506, -12.052], [-5.048, -1.443, -9.87], [-2.526, -1.448, -9.868], [-2.527, 2.92, -9.87], [-1.268, 0.733, -9.869], [-3.789, 0.726, -9.87], [-5.045, 2.906, -9.867], [-1.263, 5.084, -9.859], [-5.043, -1.453, -8.442], [-2.527, -1.45, -8.442], [-2.528, 2.907, -8.443], [-3.784, 0.731, -8.444], [-1.271, 0.729, -8.444], [-5.046, 2.914, -8.441], [-1.267, 5.091, -8.435], [-3.786, -0.724, -7.974], [-1.269, 3.635, -7.972], [-5.044, 1.459, -7.971], [-2.527, 1.455, -7.972], [-1.269, -0.724, -7.968], [-5.047, -2.906, -7.972], [-3.786, 3.637, -7.973], [-3.784, -0.726, -6.418], [-2.525, 1.454, -6.412], [-1.264, 3.635, -6.415], [-5.041, 1.455, -6.414], [-1.266, -0.727, -6.412], [-5.043, -2.908, -6.415], [-3.783, 3.635, -6.415], [-3.783, -2.18, -5.906], [-2.526, -0.0, -5.905], [-5.041, 0.001, -5.904], [-3.785, 2.182, -5.905], [-0.007, -0.0, -5.904], [-1.265, 2.181, -5.905], [-2.525, 4.36, -5.904], [-5.038, 0.001, -4.36], [-3.782, -2.181, -4.362], [-3.779, 2.183, -4.362], [-2.522, -0.002, -4.36], [-0.004, -0.0, -4.36], [-1.262, 2.181, -4.36], [-2.524, 4.362, -4.361], [-5.039, -1.452, -3.852], [-1.263, 5.087, -3.854], [-3.779, 0.728, -3.854], [-5.039, 2.907, -3.852], [-1.263, 0.727, -3.854], [-2.522, 2.909, -3.851], [-2.523, -1.456, -3.852], [-5.036, -1.454, -2.313], [-1.259, 5.088, -2.313], [-3.777, 0.727, -2.313], [-5.036, 2.907, -2.313], [-1.259, 0.727, -2.313], [-2.518, 2.907, -2.313], [-2.518, -1.454, -2.313], [-3.777, -0.727, -1.799], [-5.036, 1.454, -1.799], [-2.518, 1.454, -1.799], [-3.777, 3.634, -1.799], [-5.036, -2.907, -1.799], [-1.259, 3.634, -1.799], [-1.259, -0.727, -1.799], [-3.777, -0.727, -0.257], [-5.036, 1.454, -0.257], [-2.518, 1.454, -0.257], [-3.777, 3.634, -0.257], [-5.036, -2.907, -0.257], [-1.259, 3.634, -0.257], [-1.259, -0.727, -0.257], [-2.518, 0.0, 0.257], [-3.777, 2.18, 0.257], [-1.259, 2.18, 0.257], [-2.518, 4.361, 0.257], [-3.777, -2.18, 0.257], [-5.036, 0.0, 0.257], [-1.259, 6.541, 0.257], [-2.518, 0.0, 1.799], [-3.777, 2.18, 1.799], [-1.259, 2.18, 1.799], [-2.518, 4.361, 1.799], [-3.777, -2.18, 1.799], [-5.036, 0.0, 1.799], [-1.259, 6.541, 1.799], [-1.259, 0.727, 2.313], [-2.518, 2.907, 2.313], [-5.036, -1.454, 2.313], [-1.259, 5.088, 2.313], [-2.518, -1.454, 2.313], [-3.777, 0.727, 2.313], [-5.036, 2.907, 2.313], [-1.261, 0.724, 3.854], [-2.524, 2.909, 3.852], [-5.04, -1.456, 3.854], [-1.262, 5.087, 3.852], [-2.522, -1.452, 3.853], [-3.782, 0.728, 3.854], [-5.04, 2.908, 3.851], [-1.262, 3.633, 4.363], [-3.782, 3.636, 4.365], [-2.52, 1.454, 4.361], [-5.04, 1.455, 4.362], [-3.782, -0.727, 4.362], [-5.039, -2.909, 4.363], [-1.262, -0.729, 4.362], [-1.266, 3.635, 5.907], [-5.041, 1.454, 5.906], [-2.525, 1.454, 5.907], [-3.782, 3.635, 5.911], [-1.264, -0.725, 5.907], [-3.783, -0.727, 5.907], [-5.042, -2.909, 5.908], [-2.523, 4.362, 6.419], [-3.784, 2.18, 6.418], [-1.265, 2.181, 6.415], [-5.042, 0.0, 6.414], [-0.004, -0.001, 6.419], [-2.524, -0.0, 6.416], [-3.783, -2.18, 6.417], [-2.523, 4.361, 7.975], [-5.037, -0.002, 7.972], [-3.78, 2.18, 7.973], [-1.261, 2.181, 7.973], [-2.52, -0.001, 7.973], [-6.3, 2.18, 7.975], [-3.781, -2.178, 7.974], [-3.777, 0.725, 8.442], [-2.52, 2.907, 8.442], [-2.521, -1.451, 8.447], [-1.262, 5.086, 8.443], [-5.04, 2.909, 8.44], [-5.039, -1.453, 8.448], [-1.264, 0.727, 8.449], [-3.784, 0.735, 9.865], [-5.023, 2.903, 9.865], [-2.531, 2.899, 9.868], [-2.516, -1.456, 9.873], [-1.25, 5.092, 9.87], [-5.034, -1.456, 9.873], [-1.259, 0.732, 9.875], [-2.738, 0.072, 12.067], [-1.489, 3.708, 12.076], [-5.285, 2.986, 12.274], [-3.114, 2.242, 14.816], [-4.435, -1.316, 14.822], [-1.952, 5.864, 14.822], [-1.488, 3.724, 17.656], [-2.743, 0.086, 17.658], [-5.266, 2.99, 17.628], [-3.173, 2.272, 20.418], [-4.426, -1.367, 20.419], [-1.907, 5.908, 20.448]]}, "structure_relaxed_in_r2scan": {"lattice_angstrom": [[-1.259, 6.541, 0.0], [-5.035, -4.361, 0.0], [-0.2, 0.226, 38.476]], "species": ["Gd", "Gd", "Gd", "Gd", "Gd", "Gd", "F", "F", "F", "F", "F", "F", "F", "C", "C", "C", "C", "C", "C", "C", "C", "C", "C", "C", "C", "C", "C", "C", "C", "C", "C", "C", "C", "C", "C", "C", "C", "C", "C", "C", "C", "C", "C", "C", "C", "C", "C", "C", "C", "C", "C", "C", "C", "C", "C", "C", "C", "C", "C", "C", "C", "C", "C", "C", "C", "C", "C", "C", "C", "C", "C", "C", "C", "C", "C", "C", "C", "C", "C", "C", "C", "C", "C", "C", "C", "C", "C", "C", "C", "C", "C", "C", "C", "C", "C", "C", "C", "C", "C", "C", "C", "C", "C", "C", "C", "C", "C", "C", "C", "C", "C", "C", "C", "C", "C", "C", "C", "C", "C", "C", "C", "C", "C", "C", "C", "C", "C", "C", "C", "C", "C", "C", "C", "C", "C", "C", "C", "C", "C", "F", "F", "F", "F", "F", "F", "F", "Gd", "Gd", "Gd", "Gd", "Gd", "Gd", "Gd", "Gd", "Gd", "Gd", "Gd", "Gd"], "cartesian_positions_angstrom": [[-5.197, 2.541, -15.121], [-1.576, 2.91, -15.156], [-3.086, -0.435, -15.19], [-1.981, 5.247, -12.614], [-4.6, -1.94, -12.281], [-3.408, 1.607, -12.198], [-5.048, -1.456, -9.851], [-2.516, -1.451, -9.869], [-2.508, 2.918, -9.879], [-1.263, 0.721, -9.866], [-3.771, 0.73, -9.835], [-5.054, 2.89, -9.878], [-0.103, 4.564, -11.664], [-5.046, -1.449, -8.446], [-2.507, -1.45, -8.466], [-2.509, 2.912, -8.463], [-3.786, 0.734, -8.439], [-1.26, 0.714, -8.465], [-5.041, 2.893, -8.463], [-1.262, 5.087, -8.509], [-3.776, -0.726, -7.978], [-1.26, 3.67, -7.99], [-5.071, 1.435, -7.988], [-2.516, 1.454, -7.978], [-1.228, -0.746, -7.992], [-5.038, -2.911, -7.981], [-3.777, 3.631, -7.992], [-3.777, -0.727, -6.42], [-2.515, 1.455, -6.419], [-1.26, 3.628, -6.422], [-5.031, 1.457, -6.424], [-1.265, -0.723, -6.426], [-5.036, -2.911, -6.422], [-3.775, 3.633, -6.427], [-3.776, -2.182, -5.917], [-2.517, -0.001, -5.909], [-5.036, 0.001, -5.912], [-3.776, 2.181, -5.909], [-0.0, -0.004, -5.913], [-1.257, 2.18, -5.906], [-2.516, 4.362, -5.914], [-5.036, -0.001, -4.37], [-3.775, -2.182, -4.372], [-3.775, 2.182, -4.369], [-2.52, 0.001, -4.368], [0.0, 0.001, -4.37], [-1.259, 2.178, -4.366], [-2.52, 4.361, -4.371], [-5.034, -1.455, -3.856], [-1.259, 5.087, -3.859], [-3.776, 0.727, -3.854], [-5.034, 2.907, -3.857], [-1.258, 0.725, -3.854], [-2.517, 2.908, -3.854], [-2.518, -1.454, -3.858], [-5.036, -1.454, -2.313], [-1.259, 5.088, -2.313], [-3.777, 0.727, -2.313], [-5.036, 2.907, -2.313], [-1.259, 0.727, -2.313], [-2.518, 2.907, -2.313], [-2.518, -1.454, -2.313], [-3.777, -0.727, -1.799], [-5.036, 1.454, -1.799], [-2.518, 1.454, -1.799], [-3.777, 3.634, -1.799], [-5.036, -2.907, -1.799], [-1.259, 3.634, -1.799], [-1.259, -0.727, -1.799], [-3.777, -0.727, -0.257], [-5.036, 1.454, -0.257], [-2.518, 1.454, -0.257], [-3.777, 3.634, -0.257], [-5.036, -2.907, -0.257], [-1.259, 3.634, -0.257], [-1.259, -0.727, -0.257], [-2.518, 0.0, 0.257], [-3.777, 2.18, 0.257], [-1.259, 2.18, 0.257], [-2.518, 4.361, 0.257], [-3.777, -2.18, 0.257], [-5.036, 0.0, 0.257], [-1.259, 6.541, 0.257], [-2.518, 0.0, 1.799], [-3.777, 2.18, 1.799], [-1.259, 2.18, 1.799], [-2.518, 4.361, 1.799], [-3.777, -2.18, 1.799], [-5.036, 0.0, 1.799], [-1.259, 6.541, 1.799], [-1.259, 0.727, 2.313], [-2.518, 2.907, 2.313], [-5.036, -1.454, 2.313], [-1.259, 5.088, 2.313], [-2.518, -1.454, 2.313], [-3.777, 0.727, 2.313], [-5.036, 2.907, 2.313], [-1.258, 0.727, 3.855], [-2.517, 2.908, 3.857], [-5.035, -1.454, 3.858], [-1.259, 5.089, 3.857], [-2.52, -1.453, 3.856], [-3.777, 0.728, 3.855], [-5.036, 2.907, 3.858], [-1.258, 3.634, 4.37], [-3.776, 3.634, 4.371], [-2.515, 1.454, 4.368], [-5.036, 1.452, 4.371], [-3.778, -0.725, 4.369], [-5.035, -2.908, 4.371], [-1.26, -0.728, 4.368], [-1.256, 3.636, 5.914], [-5.034, 1.458, 5.915], [-2.516, 1.458, 5.906], [-3.778, 3.636, 5.913], [-1.258, -0.724, 5.907], [-3.776, -0.723, 5.908], [-5.033, -2.907, 5.913], [-2.515, 4.364, 6.42], [-3.77, 2.18, 6.424], [-1.256, 2.181, 6.421], [-5.032, 0.002, 6.425], [-0.005, -0.002, 6.428], [-2.517, 0.006, 6.417], [-3.777, -2.172, 6.424], [-2.516, 4.366, 7.976], [-5.034, 0.002, 7.991], [-3.807, 2.2, 7.99], [-1.257, 2.18, 7.981], [-2.516, 0.006, 7.972], [-6.262, 2.199, 7.994], [-3.776, -2.214, 7.986], [-3.776, 0.738, 8.461], [-2.527, 2.907, 8.446], [-2.525, -1.449, 8.432], [-1.255, 5.099, 8.468], [-5.034, 2.907, 8.514], [-5.024, -1.461, 8.461], [-1.247, 0.725, 8.462], [-3.787, 0.74, 9.879], [-3.946, 3.826, 11.669], [-2.529, 2.9, 9.851], [-2.511, -1.421, 9.82], [-1.258, 5.085, 9.877], [-5.025, -1.473, 9.874], [-1.254, 0.725, 9.87], [-2.978, -0.485, 12.183], [-1.828, 3.246, 12.24], [-5.512, 2.476, 12.476], [-3.342, 1.749, 15.126], [-4.756, -1.692, 15.091], [-2.37, 5.375, 15.086], [-1.734, 3.388, 17.902], [-2.933, -0.33, 17.914], [-5.593, 2.586, 17.731], [-3.556, 1.906, 20.506], [-4.786, -1.807, 20.488], [-2.213, 5.524, 20.76]]}}], "notes_on_the_results": {"notes": ["in cells 1 and 2 some or most of the terminating atoms have left the carbon, so the face is no longer as it's named", "the relaxation of cells 1 and 2 stopped before it had settled, so those values aren't a fully relaxed interface's"]}, "run_times": ["structure search with the learned potential PET-MAD, 2 runs (158 to 204 atoms): 1,533 to 1,969 s each on 16 vCPUs (AMD EPYC).", "r²SCAN relaxation in our DFT code, 2 runs (158 to 204 atoms): 957 to 1,633 s each on 16 vCPUs (AMD EPYC).", "r²SCAN single point in our DFT code, 2 runs (158 to 204 atoms): 675 to 847 s each on 16 vCPUs (AMD EPYC, Intel Xeon)."]}